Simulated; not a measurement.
{"material": "ZrO2 with Lu on 12.5% of the cation sites and Nb on 12.5% of the cation sites, stress-free", "wanted": "its permittivity, stiffness and piezoelectric constants", "series": ["Fluorite oxides with 4 Lu on cation sites and 4 Nb on cation sites, in a cell of 32 formula units, stress-free: the host changes", "ZrO2 with 4 X on cation sites and 4 Nb on cation sites, in a cell of 32 formula units, stress-free: the element X changes", "ZrO2 with n Lu on cation sites and n Nb on cation sites, in a cell of 32 formula units, stress-free: the number n changes"], "method": "Plane-wave PAW DFT in our DFT code, at 0 K, in a neutral periodic cell of 32 formula units, Zr24Lu4Nb4O64, with a smooth cutoff centred at 570 eV (510 in HSE06). Structures were searched with the learned potential PET-MAD, and relaxed on the forces of r²SCAN+rVV10. The cations are in one fixed quasi-random arrangement. The search for the tetragonal phase leans against forms in which Hf and Zr lose their eighth bond, so such a form can lie lower. The cell's edges are relaxed and its angles held, but for the monoclinic one. Values in r²SCAN, PBEsol, LDA and HSE06 are each relaxed again in that functional, on its own lattice. Gaps are between the last filled and the first empty level on four k-points that include Γ, after a search for lower electronic states. Optical permittivities and Born charges are by perturbation theory, on k-points that our DFT code refines. The ions' harmonic response, the stiffness and the Berry phases are by finite differences on the k-point (¼, ¼, ¼), and in HSE06 on those four points.", "definitions": "Permittivities are relative and at fixed strain, stiffnesses are at fixed field, and piezoelectric constants are the proper ones. All are those of one domain, with no part from moving walls, hopping defects or a change of phase. Axes 1, 2 and 3 are x, y and z, which lie along or near each cell's a, b and c. In the polar phase a is the long axis, and c points along the polarisation as counted from the fluorite structure. The tetragonal phase has a cell like the fluorite's, and its fourfold axis is that of its largest shift, which is usually a. d33f is along c, with the plane across it clamped. A mean is a third of the trace. The effective polar frequency is that at which one vibration with all the Born charges' strength would give the ions' part of the permittivity. The shifts are means along axis 3, for a field or a strain along it, and linearity is tested only there. Coordinations are Hoppe's effective ones.", "known_errors": ["Mean errors of r²SCAN+rVV10 against measurements at room temperature, with marks that were set beforehand: monoclinic and polar fluorites' static permittivity, 17% on 4 values (mark 25%); bulk yttria-stabilised zirconia's static permittivity, 21% on 4 values (mark 20%) and 44% on 1 change with doping, which misses; doped tetragonal and cubic films' static permittivity, 41% on 6 values (mark 25%), which misses; yttria-stabilised zirconia's optical permittivity, 9% on 1 value (mark 10%).", "For HfO2 and its alloys alone, the sizes were off by these amounts: static permittivity −31 to +145% (8 values).", "For ZrO2 and its alloys alone, the sizes were off by these amounts: static permittivity −11 to +27% (6 values); optical permittivity +9% (1 value).", "Laboratories differ by up to about half on these permittivities. Stiffnesses, piezoelectric constants, strained films and uncompensated vacancies weren't checked against measurements.", "Against denser k-meshes, in one or two doped cells, the semilocal permittivities, stiffnesses and e33 moved by 0.2% at most, and the shears' e by under 2%, but the one k-point splits tetragonal HfO2's two equal principal values by up to 6%.", "In 16 polar cells VASP, along our DFT code's patterns of shifts, differed on average by 2.9% in the ions' part of ε33, 3.7% in e33 and 0.6% in C33.", "In 3 doped hafnias, the standard deviation between two or three quasi-random arrangements was 0 to 2% in the monoclinic phase's mean static permittivity, 1 to 5% in the polar one's, 18 to 39% in the tetragonal one's and 7 to 43% in e33.", "In 5 doped zirconias, the standard deviation between two or three quasi-random arrangements was 0 to 1% in the monoclinic phase's mean static permittivity, 1 to 10% in the polar one's, 2 to 7% in the tetragonal one's and 3 to 32% in e33."], "phases": {"polar orthorhombic (Pca2₁)": {"mean_static_permittivity": {"r²SCAN+rVV10": 26.4, "r²SCAN": 27.6, "PBEsol": 27.8, "LDA": 25.6, "HSE06": 27.1}, "static_permittivity_11_22_33": {"r²SCAN+rVV10": [22.5, 28.6, 28.2], "r²SCAN": [22.9, 30.0, 29.8], "PBEsol": [23.9, 30.7, 28.7], "LDA": [22.4, 28.1, 26.2], "HSE06": [22.1, 29.4, 29.7]}, "mean_optical_permittivity": {"r²SCAN+rVV10": 5.15, "r²SCAN": 5.11, "PBEsol": 5.62, "LDA": 5.62, "HSE06": 4.73}, "e33_C_per_m2": {"r²SCAN+rVV10": -1.78, "r²SCAN": -1.71, "PBEsol": -1.62, "LDA": -1.78, "HSE06": -1.77}, "e31_C_per_m2": {"r²SCAN+rVV10": -2.17, "r²SCAN": -2.65, "PBEsol": -1.99, "LDA": -1.47, "HSE06": -3.0}, "e32_C_per_m2": {"r²SCAN+rVV10": -2.05, "r²SCAN": -2.16, "PBEsol": -1.87, "LDA": -1.71, "HSE06": -2.21}, "e15_C_per_m2": {"r²SCAN+rVV10": -0.33, "r²SCAN": -0.41, "PBEsol": -0.33, "LDA": -0.23, "HSE06": -0.48}, "e24_C_per_m2": {"r²SCAN+rVV10": 0.81, "r²SCAN": 0.8, "PBEsol": 0.85, "LDA": 0.83, "HSE06": 0.69}, "d33_pm_per_V": {"r²SCAN+rVV10": -2.8, "r²SCAN": -2.2, "PBEsol": -2.5, "LDA": -3.5, "HSE06": -2.2}, "d31_pm_per_V": {"r²SCAN+rVV10": -4.5, "r²SCAN": -7.3, "PBEsol": -4.1, "LDA": -1.7, "HSE06": -9.9}, "d32_pm_per_V": {"r²SCAN+rVV10": -3.1, "r²SCAN": -3.2, "PBEsol": -2.9, "LDA": -2.6, "HSE06": -2.9}, "d15_pm_per_V": {"r²SCAN+rVV10": -3.8, "r²SCAN": -5.3, "PBEsol": -4.1, "LDA": -2.5, "HSE06": -6.7}, "d24_pm_per_V": {"r²SCAN+rVV10": 9.7, "r²SCAN": 10.0, "PBEsol": 10.9, "LDA": 10.0, "HSE06": 8.4}, "d33f_pm_per_V": {"r²SCAN+rVV10": -5.02, "r²SCAN": -4.8, "PBEsol": -4.71, "LDA": -4.99, "HSE06": -4.9}, "C11_C22_C33_GPa": {"r²SCAN+rVV10": [339, 368, 356], "r²SCAN": [302, 363, 359], "PBEsol": [332, 357, 345], "LDA": [380, 379, 357], "HSE06": [276, 370, 369]}, "C23_C13_C12_GPa": {"r²SCAN+rVV10": [118, 96, 128], "r²SCAN": [115, 83, 110], "PBEsol": [119, 99, 129], "LDA": [128, 120, 155], "HSE06": [115, 71, 97]}, "C44_C55_C66_GPa": {"r²SCAN+rVV10": [83, 83, 121], "r²SCAN": [81, 74, 113], "PBEsol": [78, 78, 115], "LDA": [83, 89, 127], "HSE06": [83, 69, 111]}, "Hill_bulk_and_shear_moduli_GPa": {"r²SCAN+rVV10": [193, 103], "r²SCAN": [180, 99], "PBEsol": [191, 98], "LDA": [213, 106], "HSE06": [171, 98]}, "gap_eV": {"r²SCAN+rVV10": 3.42, "r²SCAN": 3.46, "PBEsol": 3.02, "LDA": 3.0, "HSE06": 4.7}, "lattice_constants_A": {"r²SCAN+rVV10": [5.271, 5.058, 5.086], "r²SCAN": [5.29, 5.07, 5.101], "PBEsol": [5.258, 5.049, 5.075], "LDA": [5.211, 5.012, 5.032], "HSE06": [5.28, 5.059, 5.091]}, "what_explains_them_in_r²SCAN+rVV10": {"volume_per_cation_site_A3": 33.9, "density_g_per_cm3": 6.559, "by_element": {"Lu": {"coordination": 6.7, "bond_A": 2.227, "bader_charge_e": 2.22, "mean_born_charge_e": 3.94, "shift_against_O_pm_per_MV_per_cm": 0.93, "shift_against_O_pm_per_percent_of_strain": -1.52}, "Zr": {"coordination": 6.7, "bond_A": 2.145, "bader_charge_e": 2.69, "mean_born_charge_e": 5.41, "shift_against_O_pm_per_MV_per_cm": 0.95, "shift_against_O_pm_per_percent_of_strain": -1.25}, "Nb": {"coordination": 6.3, "bond_A": 2.037, "bader_charge_e": 2.87, "mean_born_charge_e": 6.28, "shift_against_O_pm_per_MV_per_cm": 0.93, "shift_against_O_pm_per_percent_of_strain": -1.24}, "O": {"coordination": 3.3, "bond_A": 2.133, "bader_charge_e": -1.33, "mean_born_charge_e": -2.67}}, "largest_shear_stress_that_the_held_shape_leaves_GPa": 0.3, "anions'_mean_polar_shift_A": 0.288, "effective_polar_frequency_per_cm": 296, "ions'_part_of_the_permittivity_33": {"linear": 23.1, "between fields of ±1 MV/cm": 23.1}, "with_the_ions_clamped": {"e33_C_per_m2": 0.66, "C33_GPa": 419}, "ions'_part_of_e33_C_per_m2": {"linear": -2.43, "between strains of ±0.5%": -2.44}}}, "tetragonal (P4₂/nmc)": {"mean_static_permittivity": {"r²SCAN+rVV10": 36.5, "r²SCAN": 38.6, "PBEsol": 39.6, "LDA": 36.1, "HSE06": 37.0}, "static_permittivity's_principal_values": {"r²SCAN+rVV10": [21.8, 41.6, 46.0], "r²SCAN": [21.5, 45.8, 48.5], "PBEsol": [23.8, 44.4, 50.8], "LDA": [24.6, 37.4, 46.3], "HSE06": [22.1, 43.6, 45.2]}, "mean_optical_permittivity": {"r²SCAN+rVV10": 5.1, "r²SCAN": 5.07, "PBEsol": 5.58, "LDA": 5.6, "HSE06": 4.71}, "Hill_bulk_and_shear_moduli_GPa": {"r²SCAN+rVV10": [193, 65]}, "gap_eV": {"r²SCAN+rVV10": 3.54, "r²SCAN": 3.6, "PBEsol": 3.14, "LDA": 3.01, "HSE06": 4.91}, "lattice_constants_A": {"r²SCAN+rVV10": [5.109, 5.189, 5.092], "r²SCAN": [5.12, 5.215, 5.103], "PBEsol": [5.099, 5.17, 5.081], "LDA": [5.061, 5.103, 5.04], "HSE06": [5.107, 5.195, 5.091]}, "share_of_Hf_and_Zr_with_eight_bonds_of_those_that_vacancies_allow": {"r²SCAN+rVV10": 1.0, "r²SCAN": 1.0, "PBEsol": 1.0, "LDA": 1.0, "HSE06": 1.0}, "what_explains_them_in_r²SCAN+rVV10": {"volume_per_cation_site_A3": 33.75, "density_g_per_cm3": 6.588, "by_element": {"Lu": {"coordination": 7.7, "bond_A": 2.278, "bader_charge_e": 2.24, "mean_born_charge_e": 4.02, "shift_against_O_pm_per_MV_per_cm": 1.44}, "Zr": {"coordination": 6.8, "bond_A": 2.156, "bader_charge_e": 2.7, "mean_born_charge_e": 5.47, "shift_against_O_pm_per_MV_per_cm": 1.59}, "Nb": {"coordination": 4.3, "bond_A": 1.913, "bader_charge_e": 2.83, "mean_born_charge_e": 5.98, "shift_against_O_pm_per_MV_per_cm": 1.98}, "O": {"coordination": 3.1, "bond_A": 2.13, "bader_charge_e": -1.33, "mean_born_charge_e": -2.68}}, "largest_shear_stress_that_the_held_shape_leaves_GPa": 0.2, "anions'_mean_tetragonal_shift_along_a_b_c_A": [0.11, 0.24, 0.07], "effective_polar_frequency_per_cm": 243, "ions'_part_of_the_permittivity_33": {"linear": 40.5, "between fields of ±1 MV/cm": 40.6}}}, "monoclinic (P2₁/c)": {"mean_static_permittivity": {"r²SCAN+rVV10": 21.0, "r²SCAN": 21.2, "PBEsol": 21.8, "LDA": 20.6, "HSE06": 20.4}, "static_permittivity's_principal_values": {"r²SCAN+rVV10": [16.7, 22.3, 24.1], "r²SCAN": [17.0, 22.3, 24.4], "PBEsol": [17.5, 22.8, 25.2], "LDA": [16.4, 21.6, 23.7], "HSE06": [16.7, 21.1, 23.4]}, "mean_optical_permittivity": {"r²SCAN+rVV10": 5.01, "r²SCAN": 4.95, "PBEsol": 5.43, "LDA": 5.44, "HSE06": 4.57}, "Hill_bulk_and_shear_moduli_GPa": {"r²SCAN+rVV10": [154, 89]}, "gap_eV": {"r²SCAN+rVV10": 3.25, "r²SCAN": 3.27, "PBEsol": 2.84, "LDA": 2.83, "HSE06": 4.47}, "lattice_constants_A": {"r²SCAN+rVV10": [5.278, 5.12, 5.233], "r²SCAN": [5.331, 5.149, 5.223], "PBEsol": [5.293, 5.124, 5.211], "LDA": [5.229, 5.077, 5.182], "HSE06": [5.333, 5.15, 5.196]}, "what_explains_them_in_r²SCAN+rVV10": {"angles_deg": [90.0, 90.0, 99.0], "volume_per_cation_site_A3": 34.92, "density_g_per_cm3": 6.367, "by_element": {"Lu": {"coordination": 6.7, "bond_A": 2.217, "bader_charge_e": 2.21, "mean_born_charge_e": 3.87, "shift_against_O_pm_per_MV_per_cm": 0.51}, "Zr": {"coordination": 6.7, "bond_A": 2.141, "bader_charge_e": 2.68, "mean_born_charge_e": 5.34, "shift_against_O_pm_per_MV_per_cm": 0.61}, "Nb": {"coordination": 6.4, "bond_A": 2.042, "bader_charge_e": 2.87, "mean_born_charge_e": 6.3, "shift_against_O_pm_per_MV_per_cm": 0.61}, "O": {"coordination": 3.4, "bond_A": 2.133, "bader_charge_e": -1.32, "mean_born_charge_e": -2.64}}, "largest_shear_stress_that_the_held_shape_leaves_GPa": 0.7, "effective_polar_frequency_per_cm": 338, "ions'_part_of_the_permittivity_33": {"linear": 17.1, "between fields of ±1 MV/cm": 17.1}}}}, "changes": {"from": "ZrO2, stress-free", "the polar phase's mean static permittivity": {"r²SCAN+rVV10": 1.4, "r²SCAN": 1.8, "PBEsol": 1.4, "LDA": 1.1, "HSE06": 2.3, "methods_agree_on_the_sign": "yes"}, "the polar phase's e33, in C/m²": {"r²SCAN+rVV10": -0.12, "r²SCAN": -0.23, "PBEsol": -0.06, "LDA": 0.0, "HSE06": -0.36, "methods_agree_on_the_sign": "too close to tell"}, "the polar phase's d33 with its plane clamped, in pm/V": {"r²SCAN+rVV10": -0.59, "r²SCAN": -0.9, "PBEsol": -0.42, "LDA": -0.23, "HSE06": -1.34, "methods_agree_on_the_sign": "yes"}, "the tetragonal phase's mean static permittivity": {"r²SCAN+rVV10": -12.2, "r²SCAN": -18.2, "PBEsol": -11.9, "LDA": -4.1, "HSE06": -15.3, "methods_agree_on_the_sign": "yes"}, "the monoclinic phase's mean static permittivity": {"r²SCAN+rVV10": 1.2, "r²SCAN": 1.1, "PBEsol": 1.2, "LDA": 1.1, "HSE06": 1.2, "methods_agree_on_the_sign": "yes"}}, "r²SCAN+rVV10_structure_of_the_polar_phase": {"cell_A": [[10.542, 0.0, 0.0], [0.0, 10.116, 0.0], [0.0, 0.0, 10.171]], "fractional_positions": {"Lu": "0.9871 0.9923 0.9977; 0.5130 0.7578 0.7464; 0.4831 0.4947 0.4983; 0.2358 0.2552 0.0018", "Zr": "0.9830 0.9925 0.4991; 0.0124 0.7582 0.7473; 0.0109 0.7593 0.2477; 0.9865 0.4927 0.9985; 0.9848 0.4932 0.5007; 0.0168 0.2577 0.7493; 0.0182 0.2575 0.2501; 0.7644 0.9906 0.7530; 0.7654 0.9913 0.2496; 0.7355 0.7615 0.0024; 0.7309 0.7605 0.5013; 0.7667 0.4918 0.2460; 0.7348 0.2562 0.0002; 0.7361 0.2583 0.4987; 0.4836 0.9873 0.0004; 0.4850 0.9925 0.5041; 0.5161 0.7590 0.2517; 0.4852 0.4915 0.0002; 0.5140 0.2587 0.7494; 0.2641 0.9898 0.7516; 0.2630 0.9915 0.2467; 0.2361 0.7569 0.0010; 0.2350 0.7614 0.5029; 0.2346 0.2598 0.5029", "Nb": "0.7662 0.4906 0.7501; 0.5177 0.2580 0.2494; 0.2684 0.4894 0.7541; 0.2655 0.4914 0.2510", "O": "0.8651 0.8478 0.8705; 0.8823 0.8575 0.6240; 0.8653 0.8574 0.3748; 0.8776 0.8514 0.1276; 0.9324 0.5837 0.8112; 0.8138 0.5895 0.5791; 0.9330 0.5917 0.3217; 0.8173 0.5893 0.0677; 0.8593 0.3617 0.8704; 0.8854 0.3585 0.6247; 0.8639 0.3597 0.3745; 0.8871 0.3572 0.1222; 0.9272 0.0946 0.8133; 0.8145 0.0915 0.5667; 0.9306 0.0922 0.3218; 0.8090 0.0905 0.0717; 0.6220 0.8923 0.8779; 0.6334 0.9042 0.6227; 0.6153 0.8982 0.3738; 0.6304 0.8939 0.1266; 0.6890 0.6426 0.8170; 0.5667 0.6727 0.5559; 0.6831 0.6582 0.3168; 0.5666 0.6592 0.0662; 0.6162 0.3958 0.8721; 0.6438 0.3975 0.6282; 0.6096 0.3850 0.3663; 0.6358 0.3917 0.1233; 0.6784 0.1585 0.8240; 0.5648 0.1665 0.5683; 0.6805 0.1633 0.3139; 0.5609 0.1636 0.0792; 0.3637 0.8580 0.8779; 0.3771 0.8602 0.6217; 0.3660 0.8616 0.3733; 0.3850 0.8471 0.1246; 0.4237 0.5837 0.8228; 0.3097 0.5936 0.5856; 0.4248 0.5900 0.3077; 0.3116 0.5823 0.0744; 0.3649 0.3603 0.8703; 0.3784 0.3557 0.6280; 0.3582 0.3584 0.3665; 0.3935 0.3564 0.1314; 0.4319 0.0924 0.8226; 0.3177 0.0926 0.5695; 0.4376 0.1057 0.3194; 0.3199 0.0784 0.0740; 0.1199 0.8819 0.8701; 0.1311 0.8962 0.6229; 0.1137 0.8871 0.3741; 0.1381 0.8866 0.1275; 0.1830 0.6448 0.8161; 0.0635 0.6642 0.5638; 0.1861 0.6474 0.3159; 0.0628 0.6624 0.0636; 0.1172 0.3967 0.8724; 0.1376 0.4006 0.6288; 0.1189 0.3970 0.3768; 0.1382 0.4071 0.1333; 0.1772 0.1544 0.8150; 0.0643 0.1659 0.5662; 0.1836 0.1562 0.3251; 0.0660 0.1654 0.0814"}}, "run_times": ["one phase's search with PET-MAD, and its r²SCAN+rVV10 relaxations in our DFT code, 6 runs (96 atoms): 182 to 364 s each on 8 vCPUs (AMD EPYC).", "r²SCAN+rVV10 relaxations and responses to fields and strains, for 3 phases, in our DFT code (96 atoms): 4,461 s on 16 vCPUs (AMD EPYC).", "the phases relaxed again in r²SCAN, in our DFT code, with steps from PET-MAD (96 atoms): 239 s on 8 vCPUs (AMD EPYC).", "r²SCAN relaxations and responses to fields and strains, for 3 phases, in our DFT code (96 atoms): 1,801 s on 16 vCPUs (AMD EPYC).", "the phases relaxed again in PBEsol, in our DFT code, with steps from PET-MAD (96 atoms): 139 s on 8 vCPUs (AMD EPYC).", "PBEsol relaxations and responses to fields and strains, for 3 phases, in our DFT code (96 atoms): 1,334 s on 16 vCPUs (AMD EPYC).", "the phases relaxed again in LDA, in our DFT code, with steps from PET-MAD (96 atoms): 177 s on 8 vCPUs (AMD EPYC).", "LDA relaxations and responses to fields and strains, for 3 phases, in our DFT code (96 atoms): 1,249 s on 16 vCPUs (AMD EPYC).", "HSE06 relaxations and responses to fields and strains, for 3 phases, in our DFT code (96 atoms): 392 s on one H200."]}